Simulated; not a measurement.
{"formula": "PbAl2Sb2O7", "space_group": "R32", "property": "Bader charges", "method": {"name": "r²SCAN, with Bader's analysis of the density", "program": "our DFT code", "known_error": "In our tests on over 100 crystals, our DFT code's and VASP's mean charges of an element differed by 0.01 e in the median, and by about 0.3 e at most, in perchlorates, where our DFT code's match a calculation with all the electrons."}, "notes": ["Sites are numbered by element in the order of the structure's list, and are given only where an element's atoms differ by 0.05 e or more.", "A Bader charge is not an oxidation state: in a salt it's usually smaller, and in an alloy it also counts how the atoms share the space.", "Our own script averages the atoms' charges, and gives any maximum of the density on a bond between two like atoms of a non-metal or metalloid to those atoms.", "The values leave out spin–orbit coupling.", "The remaining notes are on the crystal's structure and ground state.", "The gap in r²SCAN is typically 20 to 30% too narrow, by our tests.", "With spin–orbit coupling a gap in r²SCAN is usually too narrow, so it needn't be nearer the real one than the gap without."], "structure": {"cell": {"a": 5.39, "c": 23.319}, "sites": [["Pb", "3a", 0, 0, 0], ["Al", "6c", 0, 0, 0.4262], ["Sb", "6c", 0, 0, 0.2213], ["O", "3b", 0, 0, 0.5], ["O", "18f", -0.0004, 0.6092, 0.0674]], "relaxed_in": "r²SCAN", "starting_structure": "a calculated one, made by putting other elements into a structure from the Materials Project or the Crystallography Open Database and relaxing it with the learned potential PET-OMat"}, "values": {"mean_charges_e": {"Pb": 1.54, "Al": 2.56, "Sb": 1.87, "O": -1.49}, "charges_of_unlike_sites_e": {"O1": -1.69, "O2": -1.45}, "mean_basin_volumes_Å3": {"Pb": 23.2, "Al": 3.5, "Sb": 22.7, "O": 17.1}}, "ground_state": {"method": "r²SCAN", "program": "our DFT code", "energy_above_hull_meV_per_atom": 48, "magnetic_order": "none"}, "run_times": {"this_property": ["Our DFT code, r²SCAN single point with Bader charges (12 atoms, 196 k-points): 27 s on 4 vCPUs (Intel Xeon)."]}}